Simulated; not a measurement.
{"formula": "ZnGa", "space_group": "Cmcm", "property": "electric field gradients and quadrupole couplings", "method": {"name": "r²SCAN", "program": "dft", "known_error": "In our tests on 74 crystals, 83 quadrupole couplings of various elements lay typically 10% from the measured ones, and within 25% four times in five, though small ones can be far off."}, "notes": ["The gradients are for atoms at rest. Vzz is the tensor's principal value of largest size. A coupling is the size of eQVzz/h, for the isotope's tabulated quadrupole moment Q (Stone, IAEA, INDC(NDS)-0833, 2021)."], "caution": "Some of these results are doubtful; see the notes after them.", "structure": {"cell": {"a": 2.676, "b": 15.657, "c": 3.054}, "sites": [["Zn", "4c", 0, 0.1931, 0.25], ["Ga", "4c", 0, 0.4278, 0.25]], "relaxed_in": "r²SCAN", "starting_structure": "a calculated one from the Alexandria database"}, "values": {"sites": {"Zn": {"Vzz_1e21_V_per_m2": 2.22, "asymmetry": 1.0, "isotope": "67Zn", "quadrupole_coupling_size_MHz": 6.54, "highest_NQR_line_MHz": 1.73}, "Ga": {"Vzz_1e21_V_per_m2": 3.02, "asymmetry": 0.7, "Vzz_axis": "along c", "isotope": "69Ga", "quadrupole_coupling_size_MHz": 12.5, "highest_NQR_line_MHz": 6.74}}}, "ground_state": {"method": "r²SCAN", "program": "dft", "energy_above_hull_meV_per_atom": 50, "magnetic_order": "none"}, "notes_on_the_results": {"notes": ["By Löwdin's projections, Ga's p orbital along the axis of Vzz holds 0.71 electrons, and the two across it 0.82 each on average. These counts move charge from anions to cations, so they compare only between sites with like neighbours, and to about 0.03 electron. In our tests an imbalance of under 0.2 electron followed the gradient poorly.", "At Zn, a coarser mesh of k-points may change the gradient by up to a quarter, or by 0.04 × 10²¹ V/m² where it is small.", "Where the asymmetry is near 1, Vzz's sign and axis say little.", "The remaining notes are on the crystal's structure and ground state.", "Learned potentials relaxed some other structures of this formula and put them higher, and DFT didn't calculate them, so one may still be lower."]}, "run_times": {"this_property": ["r²SCAN single point with electric field gradients, 2 runs (4 atoms): 12 s (6,120 k-points) and 27 s (16,200 k-points) on 16 vCPUs (AMD EPYC).", "r²SCAN single point (4 atoms, 3,250 k-points): 31 s on 4 vCPUs (AMD EPYC).", "Together these used 12 vCPU-minutes."]}}